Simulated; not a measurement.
{"formula": "YBiTe3", "space_group": "R3m", "property": "band gap under pressure", "method": {"name": "r²SCAN+rVV10, from cells of slightly less and more volume with the shape and atoms relaxed, at 0 K", "program": "dft", "known_error": "In our tests of r²SCAN on nine mostly stiff crystals without moments, the gap's dE/d ln V was on average 1.0 eV from the measured one and its dE/dP 7 meV per GPa, though a soft crystal's error per GPa can be many times that."}, "notes": ["Its molecules, chains or layers are only weakly bound to one another, so the modulus, and any slope per GPa, is rough.", "The remaining notes are on the crystal's structure and ground state.", "The ground state's two gaps alone don't show whether spin–orbit coupling has inverted the bands.", "Without spin–orbit coupling, the gap in r²SCAN+rVV10 of a compound of Pb, Bi or Po can be far wider than the real one, as it is in PbTe and Bi₂Te₃.", "With spin–orbit coupling a gap in r²SCAN+rVV10 is usually too narrow, unless the bands are inverted, so it needn't be nearer the real one than the gap without."], "caution": "Some of these results are doubtful; see the notes after them.", "values": {"gap_slope_with_pressure_meV_per_GPa": -83.5, "gap_slope_with_log_volume_eV": 2.49, "least_direct_gap_slope_with_log_volume_eV": 2.14, "hydrostatic_bulk_modulus_GPa": 29.8}, "structure": {"cell": {"a": 4.367, "c": 31.336}, "sites": [["Y", "3a", 0, 0, 0], ["Bi", "3a", 0, 0, 0.2024], ["Te", "3a", 0, 0, 0.385], ["Te", "3a", 0, 0, 0.6053], ["Te", "3a", 0, 0, 0.8155]], "relaxed_in": "r²SCAN+rVV10", "starting_structure": "a calculated one from the Materials Project"}, "ground_state": {"method": "r²SCAN+rVV10", "program": "dft", "energy_above_hull_meV_per_atom": 26, "band_gap_eV": 1.26, "band_gap_with_spin_orbit_eV": 0.1, "magnetic_order": "none"}, "notes_on_the_results": {"notes": ["With 2% less and more volume (steps of 0.02 in ln V), and the shape and atoms relaxed, the pressure changes by +0.65 and −0.54 GPa, which is a bulk modulus of 29.8 GPa. Each 1% of volume changes a by 0.25% and c by 0.50%.", "The r²SCAN+rVV10 gap changes by −52 meV when squeezed and by +48 meV when stretched, so dE/d ln V is 2.49 eV and dE/dP is −83.5 meV per GPa.", "The least direct gap changes by −43 meV when squeezed and by +42 meV when stretched, so its dE/d ln V is 2.14 eV and its dE/dP is −71.8 meV per GPa.", "Spin–orbit coupling more than halves the gap in r²SCAN+rVV10, so these values, which leave it out, may be far off."]}, "run_times": {"this_property": ["r²SCAN+rVV10 relaxation in a fixed cell, 7 runs (5 atoms, 338 k-points): from 5 s (1 step) to 13 s (5 steps) on 16 vCPUs (AMD EPYC), summing to 70 s.", "r²SCAN+rVV10 single point with band energies, 3 runs (5 atoms, 64 k-points, bands at 35 k-points): 9 to 11 s each on 4 vCPUs (AMD EPYC), summing to 30 s.", "Together these used 21 vCPU-minutes."]}}